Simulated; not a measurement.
{"formula": "BaLu2O4", "space_group": "Pnma", "property": "point defect", "of": {"defect": "O vacancy", "site": ["O", "4c", 0.07, 0.25, 0.5738]}, "method": {"name": "HSE06 supercell at one k-point, with the atoms relaxed from where r²SCAN left them after a search in PBEsol, and corrected for its size, with r²SCAN's changes of energy in a larger supercell of 168 atoms", "program": "VASP 6.6.1, with our DFT code for the band gap and the permittivities, and pydefect 0.10.1 for the correction", "known_error": "Seven anion vacancies' levels were 0.5 eV from measured ones on average; those tests had no larger supercell and no relaxation in the hybrid."}, "notes": ["An element's sites are numbered in the order in which the structure lists them.", "The remaining notes are on the crystal's structure and ground state.", "The gap in r²SCAN is typically 20 to 30% too narrow, by our tests."], "caution": "Some of these results are doubtful; see the notes after them.", "values": {"host_band_gap_eV": 4.72, "stable_charges": [2, 1, 0], "further_charges_may_be_stable": true, "transition_levels": [{"charges": "+2/+1", "above_valence_band_eV": 2.95, "below_conduction_band_eV": 1.77}, {"charges": "+1/0", "above_valence_band_eV": 4.01, "below_conduction_band_eV": 0.71}], "capture_of_a_carrier": {"charge_before": 1, "captures": "hole", "zero_phonon_line_eV": 2.95, "relaxation_energy_eV": 0.89, "mean_phonon_energy_meV": 46, "huang_rhys_factor": 19.4, "classical_barrier_to_nonradiative_capture_eV": 1.19, "emission_peak_if_radiative_eV": 2.06, "emission_width_at_300_K_eV": 0.56}}, "structure": {"cell": {"a": 10.299, "b": 3.379, "c": 11.93}, "sites": [["Ba", "4c", 0.2463, 0.25, 0.1499], ["Lu", "4c", 0.0724, 0.25, 0.3897], ["Lu", "4c", 0.0782, 0.25, 0.8921], ["O", "4c", 0.07, 0.25, 0.5738], ["O", "4c", 0.2908, 0.25, 0.8461], ["O", "4c", 0.3866, 0.25, 0.5179], ["O", "4c", 0.4804, 0.25, 0.2825]], "relaxed_in": "r²SCAN", "starting_structure": "a calculated one from the Materials Project"}, "ground_state": {"method": "r²SCAN", "program": "our DFT code", "energy_above_hull_meV_per_atom": 0, "magnetic_order": "none"}, "notes_on_the_results": {"notes": ["Charges from +2 to 0 were calculated, in a supercell of 84 atoms whose images lie 10.1 Å apart. There, at one mean-value k-point, away from Γ, VASP relaxed 17 defect structures with PBEsol, and then, with r²SCAN, the best at each charge that the defect held. A relaxation stops, often at its first step in the second functional, once it is predicted to gain under 4 meV more in the first or 8 meV in the second, and that gain is counted. One that runs out of steps may have up to 50 meV left. The size correction (after Kumagai and Oba) uses a static permittivity of 16.3 to 18.8 by axis. Each of three sites of O had its own search through the charges. The numbers here are for the site O1, on which the defect costs least in r²SCAN, to within 0.1 eV, in mid-gap. Of the four sites that O has, only three were calculated.", "VASP then relaxed the perfect cell and three of the defect's structures in HSE06, on the same lattice. The perfect cell's atoms moved by up to 0.01 Å, which gained 0.02 eV, and the defect's structures were given the same moves beforehand. The valence-band top is the perfect cell's highest level, moved by r²SCAN's step from its k-point to the true top. The gap of 4.72 eV is HSE06's by our DFT code on r²SCAN's structure, plus the 0.03 eV by which relaxing widened it at the cell's k-point.", "With r²SCAN, VASP also relaxed the states that are stable or nearly so in a larger supercell, of 168 atoms whose images lie 14.5 Å apart, and corrected them likewise. That changed their energies by −0.10 eV at +2, −0.03 eV at +1 and +0.01 eV at 0. HSE06 wasn't run in that cell, and its energies at those charges are given the same changes.", "As the Fermi level rises through the gap, the defect's charge goes from +2 to +1, then 0. (+2/+1) lies 2.95 eV above the valence-band top and 1.77 eV below the conduction-band bottom. (+1/0) lies 4.01 eV above the valence-band top and 0.71 eV below the conduction-band bottom. No negative state was found to be stable in the gap.", "Counting from the valence-band top, the study from r²SCAN's energies, in HSE06's gap of 4.69 eV on r²SCAN's structure, has (+2/+1) at 2.95 eV; (+1/0) at 4.05 eV.", "At a charge of +2, its 3 nearest Lu (at first 2.20 to 2.28 Å away) move about 0.25 Å outwards. At a charge of +1, with one unpaired electron and 72% of the atoms' spin on three Lu and two Ba, its 3 nearest Lu (at first 2.20 to 2.28 Å away) move about 0.15 Å outwards. At a charge of 0, its 3 nearest Lu (at first 2.20 to 2.28 Å away) move about 0.05 Å outwards.", "The defect's own relaxation in HSE06 gained 0.01 eV at +2, 0.01 eV at +1 and 0.02 eV at 0.", "At a charge of +1 the defect can capture a hole from the valence-band top, which frees 2.95 eV. The atoms then move, by 3.1 amu^½ Å in mass-weighted distance, and give 0.89 eV to phonons, so the emission peaks at 2.06 eV. Of that relaxation, 0.31 eV is the correction for the cell's size, mostly for the ions' polarisation beyond it. The motion and its forces are only those within the cell. By the forces that set off that motion, the phonons' mean energy is 46 meV, and so the Huang–Rhys factor is 19. That makes the band 0.48 eV wide at half its height in the cold, and 0.56 eV at 300 K. The two states' parabolas cross 1.2 eV up, which is the classical barrier to capture without light. Any error in HSE06's gap passes into these energies. Stiff modes rule the phonons' mean energy, so the Huang–Rhys factor is a lower bound. In our one test, HSE06 put the emission of C in GaN 0.6 eV too low.", "No run was made at a negative charge, since the search stops where PBEsol shows no level of the defect's own for more electrons, so such a state isn't ruled out.", "The levels on the other sites are only for information, and are from r²SCAN's energies in the first supercell, counted from HSE06's valence-band top. On O3 it costs 0.07 eV more in mid-gap, and has (+2/+1) at 2.79 eV; (+1/0) at 4.00 eV. On O2 it costs 0.94 eV more in mid-gap, and has (+2/+1) at 2.29 eV; (+1/0) at 3.61 eV. Another site is within 0.1 eV of the cheapest somewhere in the gap, and its donor and deepest levels may differ from the reported site's by over 0.25 eV, so the real crystal may have both sites' levels.", "HSE06 often makes so wide a gap too narrow, by a few tenths of an eV or, in the widest, by over 2 eV, so levels may lie further from one edge or both than is given, and one just inside the true gap may be missed.", "The remaining notes are on the crystal's structure and ground state.", "Learned potentials relaxed some other structures of this formula and put them higher, and DFT didn't calculate them, so one may still be lower."]}, "run_times": {"this_property": ["Our DFT code, r²SCAN single point (28 atoms, 24 k-points): 40 s on 4 vCPUs (Intel Xeon Platinum 8259CL).", "Our DFT code, HSE06 single point with band energies (28 atoms, 12 k-points, bands at 3 k-points): 2.3 min on 16 vCPUs (AMD EPYC).", "Our DFT code, r²SCAN single point with band energies (28 atoms, 48 k-points, bands at 4 k-points): 24 s on 4 vCPUs (AMD EPYC 9R45).", "Our DFT code, r²SCAN DFPT Γ-point phonons, permittivity and Born charges with their ground state (28 atoms, 24 k-points, further k-points of its own for the field's response): 7 s on one H100 GPU.", "pydefect, finite-size charge corrections, 23 runs: 2 to 4 s each on 4 vCPUs, summing to 51 s.", "Its runs, timed or not, include those on the perfect crystal, and the semilocal search for the defect's structures."]}}